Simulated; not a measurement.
{"formula": "Sc2C", "space_group": "P6_3/mmc", "property": "optical response and colour of a metal", "method": {"name": "r²SCAN", "program": "dft", "known_error": "In our tests on 21 metals, its reflectance near 633 nm missed the measured one by 4 percentage points in the median, but by 19 to 28 in copper, TiN and AuAl₂, and in an earlier test by 38 in VN."}, "notes": ["The spectrum is that of independent particles, without local fields or spin–orbit coupling. The free electrons' damping isn't calculated, but taken as 0.1 eV. The transitions between bands are smeared by 0.1 eV, and their lifetimes, which would smooth peaks and dips, are left out.", "A reflectance is a flat surface's at normal incidence, and the colour is that of its mirror reflection in daylight. They and ε are means over polarisations. The film is free-standing and has that mean ε, and the sunlight is AM1.5G. The sphere is far smaller than the wavelength, and a value for a range is a mean over photon energy.", "These are the figures of the magnetic order that is given, and can change much with that order. The plasma energy and colour can be far off if the moments are false.", "The lowest plasmon is taken as the first energy at which ε₁ rises through zero with an ε₂ under 2, or under 5 if that zero is sharp. The strongest peak of energy loss can lie far higher."], "caution": "The crystal's structure or ground state is in some doubt; see the notes after the results.", "values": {"unscreened_plasma_energy_of_free_electrons_eV": 2.09, "least_unscreened_plasma_energy_over_polarisations_eV": 1.41, "polarisation_of_plasmon_and_onset": "across c", "lowest_plasmon_eV": 5.35, "interband_onset_eV": null, "reflectance_percent": {"450 nm": 40, "550 nm": 41, "633 nm": 40, "650 nm": 40}, "permittivity_at_633_nm": {"ε1": 7.7, "ε2": 11}, "interband_ε2": {"0.5 eV": 18, "0.75 eV": 14, "1 eV": 13, "1.25 eV": 5.8, "1.5 eV": 8.0, "2 eV": 11, "3 eV": 9.0, "5 eV": 7.6}, "colour_CIELAB": {"L*": 70, "a*": -3, "b*": 1, "C*": 3}, "sunlight_absorbed_by_an_opaque_piece_percent": 61, "daylight_through_a_10_nm_film_percent": 36, "width_of_hyperbolic_range_eV": 0.0, "absorption_of_a_small_sphere_in_water_um2_per_um3": {"400 to 700 nm": 15, "700 to 1350 nm": 5.9}, "mean_interband_ε2_from_800_to_2500_nm": 11}, "structure": {"cell": {"a": 3.308, "c": 11.415}, "sites": [["Sc", "4f", "1/3", "2/3", 0.1077], ["C", "2a", 0, 0, 0]], "relaxed_in": "r²SCAN", "starting_structure": "a calculated one from the Alexandria database"}, "ground_state": {"method": "r²SCAN", "program": "dft", "energy_above_hull_meV_per_atom": 46, "magnetic_order": "ferromagnetic", "kind_of_order_is_decided_in_this_method": false}, "notes_on_the_results": {"notes": ["The free electrons' plasma energy is 2.09 eV (2.4 across c and 1.4 along c). The plasmon is given for light polarised across c, where the crystal conducts best. That polarisation's ε₁ first rises through zero at 0.69 eV, but with an ε₂ of 17 that is too damped to count as a plasmon. The lowest zero that is sharp, or has little loss, is the plasmon at 5.35 eV. By axis, the lowest plasmons are: 5.35 eV (a zero at 0.69 eV is too damped) across c and none under 8 eV (a zero at 0.24 eV is too damped) along c.", "Up to 8 eV, the mean ε₂ of the transitions between bands has local peaks of 22 at 0.4 eV, 12 at 2.6 eV, 11 at 3.9 eV and 8.2 at 6.3 eV. For light polarised across c, the ε₂ of the transitions between bands is already over 1 at 0.3 eV, the lowest energy that is looked at, so no onset is given. A clear window, in which it stays under 1 just above the plasmon, is looked for only where the plasmon lies under 5 eV.", "At 633 nm, depending on the polarisation, it reflects 42% across c and 34% along c, a contrast of 9 points by the unrounded values.", "Between 0.5 and 5 eV, a small sphere of it in water absorbs with its most prominent peak at 1.15 eV, where its cross-section for each volume is 8.8 μm² per μm³ and ε is 2.8 + 8.1i for the polarisation that absorbs most. By 5 eV that cross-section has risen further, to 59. The sphere's plasmon needs ε₁ near −3.5 and a small ε₂.", "From 4.55 eV to 5.06 eV, ε₁ is negative for one polarisation and positive for another, and that is the widest of several such stretches. But to count as hyperbolic it has to be larger in size than ε₂ in both, and no such range is 0.05 eV wide. Within that stretch it comes nearest at 4.76 eV, where ε is −0.80 + 7.3i across c and 2.3 + 8.4i along c.", "The remaining notes are on the crystal's structure and ground state.", "The crystal lies 46 meV per atom above another structure of this formula, one built by analogy with a form of Lu₂C, in space group R-3m.", "The magnetic order is undecided, since the lowest states are too close to rank with confidence. DFT often gives a metal weak moments that the real one lacks, so this one's may not be real."]}, "run_times": {"this_property": ["r²SCAN single point with independent-particle optics (6 atoms, 1,125 k-points, 81 bands, k·p interpolation between the k-points, spin-polarised): 74 s on 4 vCPUs (AMD EPYC)."]}}